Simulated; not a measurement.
{"formula": "Mg2TaVO6", "space_group": "P2_1/m", "property": "band gap", "method": {"name": "HSE06, without phonons or spin–orbit coupling, but for the values that name the coupling", "program": "dft", "known_error": "In our tests on seven magnetic oxides of Ti or V, HSE06's gap was 0.9 to 2.2 eV wider than the measured one."}, "notes": ["Whether the gap is direct is judged in the zone of the magnetic cell, which is twice as large as the crystal's primitive cell and folds its bands.", "Excitations within a partly filled d shell can absorb light far below this gap.", "That is with the moments along c, and is only an estimate, since a magnet's band edges may be other states in the two methods.", "The remaining notes are on the crystal's structure and ground state.", "r²SCAN+U can choose the wrong magnetic order, or give one to a crystal that really has none."], "structure": {"cell": {"a": 5.149, "b": 7.513, "c": 5.349, "beta": 90.84}, "sites": [["Mg", "2e", 0.0046, 0.25, 0.5387], ["Mg", "2e", 0.5189, 0.25, 0.0695], ["Ta", "2a", 0, 0, 0], ["V", "2d", 0.5, 0, 0.5], ["O", "2e", 0.1347, 0.25, 0.9387], ["O", "2e", 0.3778, 0.25, 0.4333], ["O", "4f", 0.1698, 0.5688, 0.6909], ["O", "4f", 0.3188, 0.5684, 0.1815]], "relaxed_in": "r²SCAN+U (U = 1 eV on V)", "starting_structure": "a calculated one from the Alexandria database"}, "values": {"band_gap_eV": 2.88, "gap_type": "indirect", "least_direct_gap_eV": 2.92, "band_gap_with_spin_orbit_eV": 2.88, "sizes_of_the_largest_moments_within_atomic_spheres_μB": {"V": 1.53}}, "ground_state": {"method": "r²SCAN+U", "program": "dft", "energy_above_hull_meV_per_atom": 91, "band_gap_eV": 1.47, "band_gap_with_spin_orbit_eV": 1.46, "magnetic_order": "antiferromagnetic"}, "notes_on_the_results": {"notes": ["Spin–orbit coupling doesn't change the gap in r²SCAN+U on this structure, and so is taken not to change HSE06's."]}, "run_times": {"this_property": ["HSE06 single point with band energies (40 atoms, 16 k-points, bands at 5 k-points, spin-polarised): 12 min on 16 vCPUs (AMD EPYC)."]}}